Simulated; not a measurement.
{"material": "KTa₀.₂₅Nb₀.₇₅O₃/PbHfO₃ on KTa₀.₂₅Nb₀.₇₅O₃(001)", "family": "junctions of perovskite oxides", "design": {"substrate": "KTa0.25Nb0.75O3", "face": "001", "first": "KTa0.25Nb0.75O3", "second": "PbHfO3"}, "junction": "KTa₀.₂₅Nb₀.₇₅O₃/PbHfO₃ on KTa₀.₂₅Nb₀.₇₅O₃(001)", "structure": "perovskite", "substrate": "KTa₀.₂₅Nb₀.₇₅O₃", "face": "(001)", "method": {"program": "dft", "version": "0.2.0 for most permittivities and relaxations of superlattices", "settings": "PAW at 520 eV. Each layer is relaxed in r²SCAN as a strained bulk crystal. Its band edges are those of a dielectric-dependent hybrid, which is PBE0 with its share of exact exchange set once to the inverse of the layer's electronic permittivity in r²SCAN. r²SCAN adds the shifts from a finer k-mesh and from spin–orbit coupling. The potentials at the atoms of an r²SCAN superlattice line up the two layers, whose middles are held while the interfaces relax, and the barriers are the mean of its two interfaces'."}, "check_against_measurements": {"summary": "The barrier for holes was compared with five measured junctions (Schafranek et al., 2011; Treske et al., 2015; Baniecki et al., 2017; Kim et al., 2019; Hoffmann et al., 2026), which are too few for a verdict. Two of the five are photoemission values that their authors think 0.3 and 0.4 eV too small, and two more junctions were left out since laboratories disagree. Its mean error was 0.58 eV in a value, more than the measured values' mean size of 0.34 eV, and 0.43 eV in a change between two junctions, which beats predicting no change (0.73 eV) only through one of the five. Two barriers calculated as 1.1 eV were measured as 0.16 and 0.30 eV, and one calculated as −0.54 eV as 0.15 eV. HSE06, which hadn't been chosen beforehand, did better on the same five, with 0.37 eV in a value and 0.16 eV in a change. The barrier for electrons did worse than predicting no change, with a mean error of 1.2 eV on six junctions, whose values were derived from valence offsets and gaps, or from tunnelling fits that their authors call underestimates (Kim et al., 2017 and 2019; Cho et al., 2021). Alloys and the gaps are unchecked.", "properties": {"barrier for holes": {"bar": "missed, with too few cases, an error in a change of 0.43 eV, against a bar of 0.35 and 0.73 for predicting no change, and an error in a value of 0.58 eV, against a bar of 0.17", "least_change_taken_as_resolved": "0.75 eV"}}, "failed": {"barrier for electrons": "an error in a change of 0.83 eV, against a bar of 0.13 and 0.27 for predicting no change"}}, "warnings": "An alloy is one small ordered cell, the interfaces are undoped, and the atoms don't vibrate. Whether a layer could be grown, or would relax its strain, separate or take another structure, is untested. Each bulk layer keeps a centre of inversion, so a ferroelectric is calculated unpolarised. The superlattice's free planes can polarise. In five junctions with a titanate, barring their moves in the plane changed the r²SCAN line-up by up to 0.05 eV. Relaxed in the DFT code's r²SCAN, eleven alloys' lattice constants lay from 0.1% below to 0.8% above the interpolated ones, so an alloy's strains can be out by that much. Two B cations in equal amounts are in rock-salt order, whose gap may be far from a random alloy's. The layers share an AO plane at one interface and a BO₂ plane at the other, and the barriers are the mean of the two. Those planes leave no charge even where the cations' valences differ, so any electron gas is left out.", "definitions": "The barrier for electrons is the second layer's conduction edge less the first's, and that for holes is the first's valence edge less the second's. Of the four methods, the last is the result, and the only one that the check against measurements speaks of. The substrate only sets the lattice in the plane. Strain is positive under tension, against a lattice that in an alloy is interpolated linearly between calculated ones.", "barriers_from_the_first_layer_into_the_second_eV": {"r²SCAN": {"electrons": 1.214, "holes": -0.497}, "HSE06": {"electrons": 1.141, "holes": -0.776}, "dielectric-dependent hybrid": {"electrons": 1.095, "holes": -0.746}, "that hybrid with spin–orbit coupling": {"electrons": 0.773, "holes": -0.737}}, "calculated_alignment": "staggered (type II)", "layers": [{"material": "KTa₀.₂₅Nb₀.₇₅O₃", "is_an_ordered_model_of_an_alloy": true, "strains_along_the_cell_vectors_in_the_plane_percent": [0.0, 0.0], "principal_strains_in_the_plane_percent": [0.0, 0.0], "strain_along_the_growth_percent": 0.01, "mean_bonds_A": {"Ta–O": 1.996, "Nb–O": 1.998}, "mean_B_O_B_angles_degrees": {"in the plane": 180.0, "across the plane": 180.0}, "electronic_permittivity_r2scan": 5.52, "share_of_exact_exchange": 0.181, "orbitals_of_the_edges_r2scan": {"valence": {"O 2p": 1.0}, "conduction": {"Ta 5d": 0.015, "Nb 4d": 0.985}}, "gap_eV": {"r²SCAN": 1.993, "HSE06": 2.881, "dielectric-dependent hybrid": 3.043, "that hybrid with spin–orbit coupling": 3.019}, "structure_before_relaxing_A": {"symbols": ["O", "O", "O", "O", "O", "O", "O", "O", "O", "O", "O", "O", "Ta", "Nb", "Nb", "Nb", "K", "K", "K", "K"], "cell": [[5.649, 0.0, 0.0], [0.0, 5.649, 0.0], [0.0, 0.0, 7.989]], "positions": [[1.271025, 1.553475, -0.199722], [4.095525, 1.271025, 0.199722], [1.553475, 4.377975, -0.199722], [4.377975, 4.095525, 0.199722], [0.282454, 0.0, 1.99725], [2.542046, 2.8245, 1.99725], [1.271025, 1.553475, 4.194222], [4.095525, 1.271025, 3.794778], [1.553475, 4.377975, 4.194222], [4.377975, 4.095525, 3.794778], [-0.282454, 0.0, 5.99175], [3.106954, 2.8245, 5.99175], [0.0, 0.0, 0.0], [2.8245, 2.8245, 0.0], [0.0, 0.0, 3.9945], [2.8245, 2.8245, 3.9945], [2.8245, 0.0, 1.99725], [0.0, 2.8245, 1.99725], [2.8245, 0.0, 5.99175], [0.0, 2.8245, 5.99175]]}, "structure_after_relaxing_A": {"symbols": ["O", "O", "O", "O", "O", "O", "O", "O", "O", "O", "O", "O", "Ta", "Nb", "Nb", "Nb", "K", "K", "K", "K"], "cell": [[5.649, 0.0, 0.0], [0.0, 5.649, 0.0], [1.2e-05, -1e-05, 7.989655]], "positions": [[1.411068, 1.411091, 7.989617], [4.237901, 1.411053, 4.5e-05], [1.411111, 4.237938, 7.98961], [4.237943, 4.2379, 3.8e-05], [0.0001, -1.1e-05, 1.995743], [2.8244, 2.824479, 1.997378], [1.412139, 1.412164, 3.994866], [4.236888, 1.412089, 3.99478], [1.412124, 4.236901, 3.994875], [4.236873, 4.236826, 3.994789], [5.648912, 1e-06, 5.993912], [2.824612, 2.824512, 5.992277], [0.0, 0.0, -0.0], [2.8245, 2.8245, -0.0], [6e-06, -5e-06, 3.994828], [2.824506, 2.824495, 3.994828], [2.824536, -2.1e-05, 2.000396], [-2.4e-05, 2.824503, 2.000388], [2.824476, 1.1e-05, 5.989259], [3.6e-05, 2.824488, 5.989267]]}}, {"material": "PbHfO₃", "is_an_ordered_model_of_an_alloy": false, "strains_along_the_cell_vectors_in_the_plane_percent": [-2.84, -2.84], "principal_strains_in_the_plane_percent": [-2.84, -2.84], "strain_along_the_growth_percent": 2.76, "mean_bonds_A": {"Hf–O": 2.073}, "mean_B_O_B_angles_degrees": {"in the plane": 154.2, "across the plane": 170.3}, "electronic_permittivity_r2scan": 5.86, "share_of_exact_exchange": 0.171, "orbitals_of_the_edges_r2scan": {"valence": {"O 2p": 0.754, "Pb 6s": 0.239}, "conduction": {"O 2s": 0.148, "O 2p": 0.049, "Hf 5s": 0.01, "Hf 5d": 0.044, "Pb 6p": 0.746}}, "gap_eV": {"r²SCAN": 2.71, "HSE06": 3.247, "dielectric-dependent hybrid": 3.392, "that hybrid with spin–orbit coupling": 3.055}, "structure_before_relaxing_A": {"symbols": ["O", "O", "O", "O", "O", "O", "O", "O", "O", "O", "O", "O", "Hf", "Hf", "Hf", "Hf", "Pb", "Pb", "Pb", "Pb"], "cell": [[5.649, 0.0, 0.0], [0.0, 5.649, 0.0], [0.0, 0.0, 8.365262]], "positions": [[1.271025, 1.553475, -0.209138], [4.095525, 1.271025, 0.209138], [1.553475, 4.377975, -0.209138], [4.377975, 4.095525, 0.209138], [0.282442, 0.0, 2.091315], [2.542058, 2.8245, 2.091315], [1.553475, 1.271025, 4.391769], [4.377975, 1.553475, 3.973493], [1.271025, 4.095525, 4.391769], [4.095525, 4.377975, 3.973493], [-0.282442, 0.0, 6.273946], [3.106942, 2.8245, 6.273946], [0.0, 0.0, 0.0], [2.8245, 2.8245, 0.0], [0.0, 0.0, 4.182631], [2.8245, 2.8245, 4.182631], [2.8245, 0.0, 2.091315], [0.0, 2.8245, 2.091315], [2.8245, 0.0, 6.273946], [0.0, 2.8245, 6.273946]]}, "structure_after_relaxing_A": {"symbols": ["O", "O", "O", "O", "O", "O", "O", "O", "O", "O", "O", "O", "Hf", "Hf", "Hf", "Hf", "Pb", "Pb", "Pb", "Pb"], "cell": [[5.649, 0.0, 0.0], [0.0, 5.649, 0.0], [0.0, -0.048193, 8.449267]], "positions": [[1.09598, 1.679811, 8.354977], [3.92048, 1.096496, 0.094289], [1.72852, 4.504311, 8.354977], [4.55302, 3.920996, 0.094289], [0.179917, -0.012048, 2.112317], [2.644583, 2.812452, 2.112317], [1.72852, 1.0724, 4.318923], [4.55302, 1.703907, 4.130344], [1.09598, 3.8969, 4.318923], [3.92048, 4.528407, 4.130344], [5.469083, -0.036145, 6.33695], [3.004417, 2.788355, 6.33695], [0.0, 0.0, -0.0], [2.8245, 2.8245, 0.0], [-0.0, -0.024097, 4.224633], [2.8245, 2.800403, 4.224633], [2.768332, -0.012048, 2.112317], [0.056168, 2.812452, 2.112317], [2.880668, -0.036145, 6.33695], [-0.056168, 2.788355, 6.33695]]}}], "superlattice": {"thicknesses_A": {"KTa₀.₂₅Nb₀.₇₅O₃": 22.0, "PbHfO₃": 27.5}, "atoms_held": [1, 3, 6, 8, 11, 14, 17, 20, 23, 26, 29, 31, 34, 36, 39, 42, 45, 48, 51, 53, 56, 59, 63, 66, 70, 73, 76, 79, 82, 85, 89, 92, 95, 98, 102, 105, 108, 111, 115, 118], "structure_before_relaxing_A": {"symbols": ["O", "O", "O", "O", "O", "O", "O", "O", "O", "O", "O", "O", "O", "O", "O", "O", "O", "O", "O", "O", "O", "O", "O", "O", "O", "O", "O", "O", "O", "O", "O", "O", "O", "Ta", "Ta", "Ta", "Nb", "Nb", "Nb", "Nb", "Nb", "Nb", "Nb", "Nb", "K", "K", "K", "K", "K", "K", "K", "K", "K", "K", "K", "O", "O", "O", "O", "O", "O", "O", "O", "O", "O", "O", "O", "O", "O", "O", "O", "O", "O", "O", "O", "O", "O", "O", "O", "O", "O", "O", "O", "O", "O", "O", "O", "O", "O", "O", "O", "O", "O", "O", "Hf", "Hf", "Hf", "Hf", "Hf", "Hf", "Hf", "Hf", "Hf", "Hf", "Hf", "Hf", "Hf", "Pb", "Pb", "Pb", "Pb", "Pb", "Pb", "Pb", "Pb", "Pb", "Pb", "Pb", "Pb", "Pb"], "cell": [[5.649, 0.0, 0.0], [0.0, 5.649, 0.0], [3.3e-05, -0.156655, 49.431669]], "positions": [[1.411089, 1.254446, 49.431631], [1.411068, 1.411091, 7.989617], [1.41108, 1.411081, 15.979272], [4.237913, 1.411043, 7.9897], [4.237925, 1.411033, 15.979355], [1.411132, 4.081293, 49.431624], [1.411111, 4.237938, 7.98961], [1.411123, 4.237928, 15.979265], [4.237955, 4.23789, 7.989693], [4.237967, 4.23788, 15.979348], [0.0001, -1.1e-05, 1.995743], [0.000112, -2.1e-05, 9.985398], [0.000124, -3.1e-05, 17.975053], [2.8244, 2.824479, 1.997378], [2.824412, 2.824469, 9.987033], [2.824424, 2.824459, 17.976688], [1.412139, 1.412164, 3.994866], [1.412151, 1.412154, 11.984521], [1.412163, 1.412144, 19.974176], [4.236888, 1.412089, 3.99478], [4.2369, 1.412079, 11.984435], [4.236912, 1.412069, 19.97409], [1.412124, 4.236901, 3.994875], [1.412136, 4.236891, 11.98453], [1.412148, 4.236881, 19.974185], [4.236873, 4.236826, 3.994789], [4.236885, 4.236816, 11.984444], [4.236897, 4.236806, 19.974099], [5.648912, 1e-06, 5.993912], [5.648924, -9e-06, 13.983567], [2.824612, 2.824512, 5.992277], [2.824624, 2.824502, 13.981932], [2.824636, 2.824492, 21.971587], [0.0, -0.0, -0.0], [1.2e-05, -1e-05, 7.989655], [2.4e-05, -2e-05, 15.97931], [2.824512, 2.82449, 7.989655], [2.824524, 2.82448, 15.97931], [6e-06, -5e-06, 3.994828], [1.8e-05, -1.5e-05, 11.984483], [3e-05, -2.5e-05, 19.974138], [2.824506, 2.824495, 3.994828], [2.824518, 2.824485, 11.984483], [2.82453, 2.824475, 19.974138], [2.824536, -2.1e-05, 2.000396], [2.824548, -3.1e-05, 9.990051], [2.82456, -4.1e-05, 17.979706], [5.648976, 2.824503, 2.000388], [5.648988, 2.824493, 9.990043], [5.649, 2.824483, 17.979698], [2.824476, 1.1e-05, 5.989259], [2.824488, 1e-06, 13.978914], [3.6e-05, 2.824488, 5.989267], [4.8e-05, 2.824478, 13.978922], [6e-05, 2.824468, 21.968577], [1.096013, 1.715928, 23.989578], [1.096013, 1.667735, 32.438845], [1.096013, 1.619542, 40.888112], [3.920513, 1.08442, 24.178157], [3.920513, 1.036227, 32.627424], [3.920513, 0.988034, 41.076691], [3.92048, 1.096496, 0.094289], [1.728553, 4.540428, 23.989578], [1.728553, 4.492235, 32.438845], [1.728553, 4.444042, 40.888112], [4.553053, 3.90892, 24.178157], [4.553053, 3.860727, 32.627424], [4.553053, 3.812534, 41.076691], [4.55302, 3.920996, 0.094289], [0.17995, -0.024124, 26.196185], [0.17995, -0.072317, 34.645452], [0.17995, -0.12051, 43.094719], [2.644616, 2.800376, 26.196185], [2.644616, 2.752183, 34.645452], [2.644616, 2.70399, 43.094719], [1.728553, 1.060324, 28.402791], [1.728553, 1.012131, 36.852058], [1.728553, 0.963938, 45.301325], [4.553053, 1.691831, 28.214212], [4.553053, 1.643638, 36.663479], [4.553053, 1.595445, 45.112746], [1.096013, 3.884824, 28.402791], [1.096013, 3.836631, 36.852058], [1.096013, 3.788438, 45.301325], [3.920513, 4.516331, 28.214212], [3.920513, 4.468138, 36.663479], [3.920513, 4.419945, 45.112746], [5.469116, -2.8e-05, 21.971551], [5.469116, -0.048221, 30.420818], [5.469116, -0.096414, 38.870085], [5.469116, -0.144607, 47.319352], [3.00445, 2.776279, 30.420818], [3.00445, 2.728086, 38.870085], [3.00445, 2.679893, 47.319352], [3.3e-05, -0.012076, 24.083868], [3.3e-05, -0.060269, 32.533135], [3.3e-05, -0.108462, 40.982402], [2.824533, 2.812424, 24.083868], [2.824533, 2.764231, 32.533135], [2.824533, 2.716038, 40.982402], [2.8245, 2.8245, 0.0], [3.3e-05, -0.036173, 28.308501], [3.3e-05, -0.084366, 36.757768], [3.3e-05, -0.132559, 45.207035], [2.824533, 2.788327, 28.308501], [2.824533, 2.740134, 36.757768], [2.824533, 2.691941, 45.207035], [2.768365, -0.024124, 26.196185], [2.768365, -0.072317, 34.645452], [2.768365, -0.12051, 43.094719], [0.056201, 2.800376, 26.196185], [0.056201, 2.752183, 34.645452], [0.056201, 2.70399, 43.094719], [2.880701, -2.8e-05, 21.971551], [2.880701, -0.048221, 30.420818], [2.880701, -0.096414, 38.870085], [2.880701, -0.144607, 47.319352], [5.592865, 2.776279, 30.420818], [5.592865, 2.728086, 38.870085], [5.592865, 2.679893, 47.319352]]}, "structure_after_relaxing_A": {"symbols": ["O", "O", "O", "O", "O", "O", "O", "O", "O", "O", "O", "O", "O", "O", "O", "O", "O", "O", "O", "O", "O", "O", "O", "O", "O", "O", "O", "O", "O", "O", "O", "O", "O", "Ta", "Ta", "Ta", "Nb", "Nb", "Nb", "Nb", "Nb", "Nb", "Nb", "Nb", "K", "K", "K", "K", "K", "K", "K", "K", "K", "K", "K", "O", "O", "O", "O", "O", "O", "O", "O", "O", "O", "O", "O", "O", "O", "O", "O", "O", "O", "O", "O", "O", "O", "O", "O", "O", "O", "O", "O", "O", "O", "O", "O", "O", "O", "O", "O", "O", "O", "O", "Hf", "Hf", "Hf", "Hf", "Hf", "Hf", "Hf", "Hf", "Hf", "Hf", "Hf", "Hf", "Hf", "Pb", "Pb", "Pb", "Pb", "Pb", "Pb", "Pb", "Pb", "Pb", "Pb", "Pb", "Pb", "Pb"], "cell": [[5.649, 0.0, 0.0], [0.0, 5.649, 0.0], [3.3e-05, -0.156655, 49.431669]], "positions": [[1.270018, 1.329446, 49.294593], [1.411068, 1.411091, 7.989617], [1.438826, 1.404692, 15.976906], [4.237913, 1.411043, 7.9897], [4.266836, 1.411123, 15.984367], [1.467851, 4.220394, 49.246968], [1.411111, 4.237938, 7.98961], [1.438386, 4.238192, 15.972492], [4.237955, 4.23789, 7.989693], [4.266133, 4.232759, 15.979818], [0.019111, -0.019148, 1.960217], [0.000112, -2.1e-05, 9.985398], [0.011451, -0.013967, 17.974339], [2.79866, 2.823626, 2.037153], [2.824412, 2.824469, 9.987033], [2.809678, 2.826332, 17.972594], [1.404841, 1.372618, 3.997692], [1.412151, 1.412154, 11.984521], [1.39183, 1.400018, 19.979836], [4.241988, 1.377119, 3.983241], [4.2369, 1.412079, 11.984435], [4.211467, 1.406374, 19.934628], [1.39917, 4.208286, 4.01019], [1.412136, 4.236891, 11.98453], [1.380045, 4.222943, 19.996916], [4.234087, 4.213798, 3.994534], [4.236885, 4.236816, 11.984444], [4.196214, 4.244232, 19.967774], [5.643417, -0.005246, 5.991169], [5.648924, -9e-06, 13.983567], [2.825511, 2.807411, 6.003149], [2.824624, 2.824502, 13.981932], [2.855098, 2.754472, 21.953202], [-0.014219, 0.013287, 0.00692], [1.2e-05, -1e-05, 7.989655], [-0.068435, -0.0001, 15.977063], [2.824512, 2.82449, 7.989655], [2.751232, 2.825852, 15.980041], [-0.001505, 0.117647, 4.016038], [1.8e-05, -1.5e-05, 11.984483], [0.12476, 0.001484, 19.973946], [2.818532, 2.951722, 3.97791], [2.824518, 2.824485, 11.984483], [2.945137, 2.827786, 19.978336], [2.816517, 0.036837, 1.997279], [2.824548, -3.1e-05, 9.990051], [2.839012, 0.000174, 17.96335], [5.637789, 2.852198, 1.996596], [5.648988, 2.824493, 9.990043], [5.658724, 2.823327, 17.966903], [2.823559, 0.028389, 6.00168], [2.824488, 1e-06, 13.978914], [-0.002968, 2.851612, 6.001989], [4.8e-05, 2.824478, 13.978922], [0.057225, 2.837562, 21.996397], [1.142683, 1.693699, 24.175809], [1.096013, 1.667735, 32.438845], [1.103615, 1.611556, 40.925096], [3.953039, 1.10352, 24.082509], [3.920513, 1.036227, 32.627424], [3.927202, 0.989624, 41.084761], [4.15158, 1.278136, -0.052583], [1.752317, 4.552247, 23.919287], [1.728553, 4.492235, 32.438845], [1.730048, 4.441674, 40.864341], [4.53015, 3.956711, 24.191266], [4.553053, 3.860727, 32.627424], [4.563359, 3.802014, 41.051234], [4.369378, 4.167998, -0.114009], [0.174316, -0.151979, 26.201797], [0.17995, -0.072317, 34.645452], [0.158927, -0.218818, 43.100095], [2.676974, 2.950667, 26.2008], [2.644616, 2.752183, 34.645452], [2.664965, 2.796777, 43.089081], [1.730884, 1.065717, 28.338774], [1.728553, 1.012131, 36.852058], [1.747453, 0.934465, 45.233986], [4.546346, 1.686697, 28.2015], [4.553053, 1.643638, 36.663479], [4.558688, 1.598784, 45.107531], [1.1044, 3.893879, 28.456037], [1.096013, 3.836631, 36.852058], [1.072508, 3.764393, 45.324462], [3.9093, 4.535822, 28.255545], [3.920513, 4.468138, 36.663479], [3.903057, 4.429536, 45.182537], [5.538312, 0.009258, 21.949758], [5.479574, -0.011379, 30.422633], [5.469116, -0.096414, 38.870085], [5.544472, -0.076835, 47.321807], [2.996126, 2.745418, 30.421728], [3.00445, 2.728086, 38.870085], [2.939119, 2.593766, 47.282181], [0.040096, -0.008359, 24.096079], [3.3e-05, -0.060269, 32.533135], [0.000346, -0.110868, 40.983862], [2.839156, 2.82686, 24.094589], [2.824533, 2.764231, 32.533135], [2.827573, 2.713986, 40.978113], [2.811646, 2.839283, -0.035485], [0.00304, -0.034321, 28.312779], [3.3e-05, -0.084366, 36.757768], [-0.003793, -0.135106, 45.2212], [2.829078, 2.792885, 28.312181], [2.824533, 2.740134, 36.757768], [2.817517, 2.688529, 45.201902], [2.790182, -0.075622, 26.227332], [2.768365, -0.072317, 34.645452], [2.76818, -0.165188, 43.101558], [0.062729, 2.85353, 26.16142], [0.056201, 2.752183, 34.645452], [0.050842, 2.741186, 43.079683], [2.971188, 0.053743, 22.100227], [2.876417, -0.032367, 30.415245], [2.880701, -0.096414, 38.870085], [2.846472, -0.09838, 47.305392], [5.596618, 2.76369, 30.425618], [5.592865, 2.728086, 38.870085], [5.589338, 2.662757, 47.314155]]}}, "run_times": ["r²SCAN relaxation of a strained layer in the DFT code, 4 runs (20 atoms): 31 to 120 s each on 16 vCPUs (AMD EPYC, Intel Xeon).", "r²SCAN bands and permittivity of a strained layer in the DFT code, 2 runs (20 atoms): 63 to 149 s each on 16 vCPUs (AMD EPYC).", "r²SCAN, HSE06, dielectric-dependent hybrid and spin–orbit levels of a strained layer in the DFT code, 2 runs (20 atoms): 105 to 186 s each on 16 vCPUs (AMD EPYC).", "r²SCAN relaxation of the superlattice (120 atoms): 458 s on 16 vCPUs (AMD EPYC)."]}